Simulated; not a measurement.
{"formula": "Cu2NiAlS4", "space_group": "C2", "property": "magnetic ground state among collinear orders", "method": {"name": "r²SCAN", "program": "dft", "known_error": "On metals of V to Ni other than oxides and halides in our tests, it told rightly whether a magnet has a net moment or is an antiferromagnet in 82 of 96, made strong magnets' net moments 14% too large on average, and gave moments to 13 of 22 that have no magnetic order. Its competing phases and elements may have used any of our builds. Put on one zero, their energies agreed within 0.13 meV per atom in nine of ten, but about one magnetic run in fifty ended in another state."}, "notes": ["The moments are spins alone, and a site's is that within a sphere whose radius is about 0.4 of its atom's shortest bond.", "A label such as Cu1 counts that element's sites, in the structure's order.", "Plain r²SCAN's moments in the antiferromagnetic metals that we tested were about right where the measured ones are large, but 1 to 2 μB too high where those are about 2 μB or less. Plain r²SCAN also gives moments, small or large, to many metals that have no magnetic order.", "Without a U, r²SCAN can turn an insulating sulfide or selenide with moments into a metal, as r²SCAN did GaV₄S₈ in our tests, though most such metals had no gap in HSE06 either."], "caution": "Some of these results are doubtful; see the notes after them.", "structure": {"cell": {"a": 11.707, "b": 5.223, "c": 10.432, "beta": 116.58}, "sites": [["Cu", "4c", 0.2484, 0, 0.1255], ["Cu", "4c", 0.2481, 0.4986, 0.3757], ["Ni", "4c", 0.0114, 0.9983, 0.7551], ["Al", "2a", 0, 0.5113, 0], ["Al", "2b", 0, 0.4869, 0.5], ["S", "4c", 0.1216, 0.2375, 0.4311], ["S", "4c", 0.1218, 0.7593, 0.1918], ["S", "4c", 0.1245, 0.257, 0.9394], ["S", "4c", 0.1253, 0.7439, 0.6835]], "relaxed_in": "r²SCAN", "starting_structure": "a calculated one from the Alexandria database"}, "values": {"magnetic_order": "antiferromagnetic", "kind_of_order_is_decided_in_this_method": true, "net_moment_μB_per_formula_unit": 0.0, "site_moments_μB": {"Cu1": [0.05, -0.05], "Ni": [1.27, -1.27], "S4": [0.07, -0.07], "S2": [0.09, -0.09], "S1": [0.09, -0.09], "S3": [0.07, -0.07]}, "list_of_orders_from_another_structure_or_filling": [{"order": "the ground state's order (spins opposed in 1/4 of the Ni–Ni pairs at 5.21 Å and 3/4 at 6.41 Å)", "energy_meV_per_magnetic_atom": -87}, {"order": "spins opposed in half of the Ni–Ni pairs at 5.21 Å and 3/4 at 6.41 Å", "energy_meV_per_magnetic_atom": -85}, {"order": "spins opposed in none of the Ni–Ni pairs at 5.21 Å and all at 6.41 Å", "energy_meV_per_magnetic_atom": -80}, {"order": "spins opposed in half of the Ni–Ni pairs at 5.21 Å and half at 6.41 Å", "energy_meV_per_magnetic_atom": -80}, {"order": "spins opposed in all of the Ni–Ni pairs at 5.21 Å and half at 6.41 Å", "energy_meV_per_magnetic_atom": -49}, {"order": "parallel spins", "energy_meV_per_magnetic_atom": 0}]}, "ground_state": {"method": "r²SCAN", "program": "dft", "energy_above_hull_meV_per_atom": 32}, "notes_on_the_results": {"notes": ["By their coarse meshes of k-points, the list's energies can be several meV off.", "The crystal's relaxation began in space group I-42m with 8 atoms in the primitive cell, and didn't keep that symmetry.", "Spins are opposed in 1/4 of the Ni–Ni pairs at 5.22 Å and in none at 6.21 Å.", "This is the lowest state found from nine collinear starts. The list's distances and energies, per Ni, are from rougher runs with fewer k-points, on the structure to which parallel spins first relaxed. With the two compared states relaxed and with the full k-points, this state lies 13.2 meV per Ni below parallel spins. The list leaves out the state without moments, which lies at +238.", "Parallel spins gain 87 meV per Ni on leaving the crystal's symmetry, under which the electrons share a degenerate level's orbitals equally. That comes from filling some of those orbitals rather than others, together with the distortion, and mostly from the filling if the atoms hardly move. The comparison of the orders allows for it.", "The list is from before parallel spins gained 87 meV per Ni, so its differences hold much of that gain, and aren't couplings of the spins."]}}